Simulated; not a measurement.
{"formula": "TlIn2CrCl6", "space_group": "P2_1/c", "property": "electric field gradients and quadrupole couplings", "method": {"name": "r²SCAN+U+rVV10 (U = 1 eV on Cr)", "program": "dft", "known_error": "In our tests on 74 crystals, none a known magnet or with a U, 83 quadrupole couplings lay typically 10% from the measured ones, but small ones can be far off, and in four salts with nearly degenerate d orbitals Fe's Mössbauer splittings were mostly 1.6 to 3 times too large."}, "notes": ["The gradients are for atoms at rest. Vzz is the tensor's principal value of largest size. A coupling is the size of eQVzz/h, for the isotope's tabulated quadrupole moment Q (Stone, IAEA, INDC(NDS)-0833, 2021). A site's number counts its element's sites in the structure's order.", "Spin–orbit coupling is left out, which can move the gradients at and beside Tl and In. In our tests it moved some heavy elements' by next to nothing, and Bi's in Bi₂Se₃ by over half.", "We haven't compared a gradient at Tl with measurement, so the known error doesn't cover it.", "The gradients are those of the magnetic state, whose order, uneven filling of the orbitals or slight distortion can give a site a gradient or an asymmetry that the structure's symmetry forbids. Where it makes a site's atoms differ, the largest is given. An NQR line leaves out the hyperfine field of that order, which would split it.", "The remaining notes are on the crystal's structure and ground state.", "In our tests on five chlorides and bromides, the gap in r²SCAN with a U was up to 1.5 eV too narrow.", "r²SCAN+U+rVV10 can choose the wrong magnetic order, or give one to a crystal that really has none."], "caution": "Some of these results are doubtful; see the notes after them.", "structure": {"cell": {"a": 6.517, "b": 8.421, "c": 11.019, "beta": 117.91}, "sites": [["Tl", "2a", 0, 0, 0], ["In", "4e", 0.1956, 0.0715, 0.7505], ["Cr", "2d", 0.5, 0, 0.5], ["Cl", "4e", 0.1724, 0.1417, 0.4816], ["Cl", "4e", 0.2708, 0.7292, 0.9074], ["Cl", "4e", 0.4201, 0.0901, 0.2796]], "relaxed_in": "r²SCAN+U+rVV10 (U = 1 eV on Cr)", "starting_structure": "a calculated one from the Alexandria database"}, "values": {"sites": {"Tl": {"Vzz_1e21_V_per_m2": 6.94, "asymmetry": 0.88}, "In": {"Vzz_1e21_V_per_m2": 3.47, "asymmetry": 0.59, "isotope": "115In", "quadrupole_coupling_size_MHz": 64.8, "highest_NQR_line_MHz": 10.5}, "Cr": {"Vzz_1e21_V_per_m2": -0.97, "asymmetry": 0.94, "isotope": "53Cr", "quadrupole_coupling_size_MHz": 3.52, "highest_NQR_line_MHz": 2.01}, "Cl1": {"Vzz_1e21_V_per_m2": 9.2, "asymmetry": 0.56, "Vzz_axis": "towards a neighbouring Cr", "isotope": "35Cl", "quadrupole_coupling_size_MHz": 18.2, "highest_NQR_line_MHz": 9.54}, "Cl2": {"Vzz_1e21_V_per_m2": 11.5, "asymmetry": 0.34, "Vzz_axis": "towards a neighbouring Cr", "isotope": "35Cl", "quadrupole_coupling_size_MHz": 22.7, "highest_NQR_line_MHz": 11.6}, "Cl3": {"Vzz_1e21_V_per_m2": 8.94, "asymmetry": 0.58, "Vzz_axis": "towards a neighbouring Cr", "isotope": "35Cl", "quadrupole_coupling_size_MHz": 17.7, "highest_NQR_line_MHz": 9.32}}}, "ground_state": {"method": "r²SCAN+U+rVV10", "program": "dft", "energy_above_hull_meV_per_atom": 41, "magnetic_order": "ferromagnetic"}, "notes_on_the_results": {"notes": ["By Löwdin's projections, Cl1's p orbital along the axis of Vzz holds 1.72 electrons, and the two across it 1.85 each on average; Cl2's p orbital along the axis of Vzz holds 1.69 electrons, and the two across it 1.88 each on average; Cl3's p orbital along the axis of Vzz holds 1.71 electrons, and the two across it 1.85 each on average. These counts move charge from anions to cations, so they compare only between sites with like neighbours, and to about 0.03 electron. In our tests an imbalance of under 0.2 electron followed the gradient poorly.", "Where the asymmetry is near 1, Vzz's sign and axis say little."]}, "run_times": {"this_property": ["r²SCAN+U+rVV10 single point with electric field gradients (20 atoms, 128 k-points, spin-polarised): 73 s on 16 vCPUs (Intel Xeon).", "r²SCAN+U+rVV10 single point (20 atoms, 128 k-points, spin-polarised): 2.0 min on 16 vCPUs (Intel Xeon).", "Together these used 52 vCPU-minutes."]}}